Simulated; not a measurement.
{"film": "hydrogenated amorphous silicon nitride (SiN:H) with 20% H", "guest": "Hf", "method": "Plane-wave PAW DFT in our DFT code, at Γ, in fixed periodic cells with one added atom of the guest. Many starts were proposed by a learned potential, and r²SCAN found every structure here, with a cutoff of 330 eV, coarse grids and a held total spin. Energies are single points at those structures, with a free spin and the program's search for lower electronic states, in r²SCAN, r²SCAN+rVV10 and PBEsol at 570 eV, and in HSE06 and DD-PBE0 at 510 eV. (The cutoffs are smooth, and the program's warnings quote their upper ends, 10% higher.) Another method may prefer another site, spin or path than r²SCAN's. DD-PBE0 is PBE0 with 1/ε∞ of exact exchange, here 0.28. A full shell with a wide gap was tested for a magnetic state only in r²SCAN. There is no spin–orbit coupling, and no thermal or zero-point term. A cell's highest filled and lowest empty Kohn–Sham levels are given where they lie at the guest, shifted for its images, which can put them outside the gap.", "cells": "The film is modelled by 5 periodic cells, with no surface, which were chosen from 12 for a low energy and a wide gap. Each was built from chosen groups, with no dangling bond, by Wooten, Winer and Weaire's bond switching on our own rough springs, at a chosen 2.5 g/cm³, so its chemistry is assumed, and a deposited film has more defects. The learned potential PET-MAD-S 1.6 then relaxed each, with or without a brief anneal, and kept whichever of 40 or more local disturbances lowered it, and r²SCAN+rVV10 relaxed it to zero stress. This record uses 4 of them. Once relaxed, the fourth has one twofold N.", "check_against_measurements": "We found no measured energy of solution or charge level to check these against. Ten ions' bonds in silica, two silicate glasses and As₂Se₃ were a mean of 3.7% from those in X-ray absorption, and mostly too long, which missed our mark of 3%. The measured ions have compensating charges nearby, which these lack, and six are in a glass of another composition.", "known_errors": "Cells scatter by a median 0.14 eV, and in 10 trials another seed's first search moved the stablest energy by a mean of 0.15 eV (each about 6% of a typical one), and at worst by 0.65 eV. In cells four times as large, 9 energies at charge +1 moved by a mean of 0.02 eV (about 1%), 16 at +2 by 0.10 eV (2%), and 10 at higher charges by 0.25 eV (5%), and at worst by 0.53 eV. About a tenth of charged sites have a potential that is centred away from the guest, and can be further off. VASP's r²SCAN, at the same structures, differed from 21 energies of solution by a mean of 0.04 eV (1.5%). A search twice as hard found a site over 0.1 eV lower for 16 of 81 charges, and ended that much higher for 3. Real films have rarer and deeper sites, and other defects, than a few small cells do, and their density may differ.", "film_alone": {"atoms_in_a_cell": {"Si": 44, "N": 62, "H": 26}, "density_g_per_cm3": 2.55, "r²SCAN_permittivity_at_Γ_as_a_median_of_three_cells": {"static": 6.71, "optical": 3.53}, "gap_at_Γ_eV": {"r²SCAN": 4.3, "r²SCAN+rVV10": 4.19, "PBEsol": 3.71, "HSE06": 5.17, "DD-PBE0": 6.19}, "flaws_summed_over_these_cells": {"N with 4 bonds": 1, "N with 2 bonds": 1}}, "definitions": "An energy of solution is that of moving one atom from its own crystal (hcp Hf, relaxed in each semilocal method on a dense mesh), or from the vacuum, to the lowest site found in a cell. Any electrons go to or from the middle of that method's gap. A real contact sets another Fermi level, and each eV higher adds the charge × 1 eV, so a negative energy needn't mean that the metal dissolves. A charge is the whole cell's, and needn't be the guest's oxidation state. Its images are corrected by Kumagai and Oba's scheme. Charges from 0 to +4 were tried. A learned potential relaxed over 100 starts in a cell, in its voids and its bonds, and at each charge r²SCAN relaxed the lowest few and some others. In cell 1 r²SCAN also started from low sites found there for Mg, Zr and Pb. The guest replaces no atom, so a slow reaction with the film could end lower. A charge has values only if r²SCAN leaves no loose electron, hole or spin in the film in at least half of the cells, though the film's own bonds may take up or give a pair of electrons. A level under 0 or over the gap lies in a band. Two of the film's atoms count as bonded up to 0.33 Å over their covalent radii's sum, unless both are Si, Ge, B or P and they share two or more N, O or C neighbours. A bond is listed as broken or made only if their distance also changes by over 0.5 Å, and a metal's contacts with metals, Si or Ge aren't listed.", "stablest_charge_at_mid-gap": {"r²SCAN": "0", "r²SCAN+rVV10": "0", "PBEsol": "0", "HSE06": "0", "DD-PBE0": "0"}, "its_mean_energy_of_solution_eV": {"from_its_crystal": {"r²SCAN": -1.03, "r²SCAN+rVV10": -1.19, "PBEsol": -0.74}, "from_the_free_atom": {"r²SCAN": -7.39, "r²SCAN+rVV10": -7.88, "PBEsol": -7.8, "HSE06": -6.88, "DD-PBE0": -6.89}}, "references'_moments_μB": {"the_free_atom": 2.0}, "mean_charge_levels_over_the_valence_edge_eV": {"r²SCAN": {"+4/+2": 0.34, "+2/0": 1.27}, "r²SCAN+rVV10": {"+4/+2": 0.33, "+2/0": 1.29}, "PBEsol": {"+4/+2": 0.26, "+2/0": 1.16}, "HSE06": {"+4/+2": 1.07, "+2/0": 1.91}, "DD-PBE0": {"+4/+2": 1.61, "+2/0": 2.44}}, "methods_agree_on": {"the_stablest_charge": true, "the_sign_from_its_crystal": true, "the_sign_from_the_free_atom": true}, "by_charge": {"0": {"mean_from_its_crystal_eV": {"r²SCAN": -1.03, "r²SCAN+rVV10": -1.19}, "mean_from_the_free_atom_eV": {"r²SCAN": -7.39, "r²SCAN+rVV10": -7.88, "PBEsol": -7.8, "HSE06": -6.88, "DD-PBE0": -6.89}, "r²SCAN_lowest_sites": {"cell 1": {"from_its_crystal_eV": -1.29, "film's_bonds_changed": {"broken": {"Si–N": 1, "N–H": 2}, "made": {"Si–H": 1}}, "neighbours_Å": "H 1.80, N 2.18, N 2.21, N 2.38, N 2.43, N 2.49, N 2.53", "guest's_Bader_charge_e": 2.42, "cell's_moment_μB": 0, "lowest_empty_level": {"over_the_film's_valence_edge_eV": 3.3, "share_on_the_guest": 0.5}, "atoms_within_3.6_Å_of_the_guest_xyz": "H -0.19 -0.34 -1.76; N 1.76 -1.26 -0.26; N -2.09 0.71 -0.18; N -0.34 -2.15 0.95; N -0.06 1.78 1.64; N 1.98 1.50 -0.03; N -0.22 2.23 -1.16; Si 0.70 2.66 0.30; Si 0.93 -2.71 -0.21; Si -1.94 2.32 -0.63; Si -0.19 -1.63 2.64; N 1.18 -0.60 2.82; N -1.59 -0.56 2.76; H 0.13 -3.00 -1.41; H 1.95 0.72 -2.59; Si 0.93 1.10 2.99; H -1.38 -1.42 -2.68; Si 2.93 1.13 -1.57; Si 3.43 -1.09 0.04"}, "cell 2": {"from_its_crystal_eV": -0.77, "film's_bonds_changed": {"broken": {"N–H": 2}, "made": {"Si–H": 1}}, "neighbours_Å": "H 1.84, H 1.89, N 2.07, N 2.15, N 2.27, N 2.53, N 2.92, N 3.01", "guest's_Bader_charge_e": 2.36, "cell's_moment_μB": 0, "lowest_empty_level": {"over_the_film's_valence_edge_eV": 3.79, "share_on_the_guest": 0.41}, "atoms_within_3.6_Å_of_the_guest_xyz": "H -1.48 -0.60 -0.91; H -0.39 1.05 -1.52; N -1.06 1.28 1.24; N 0.90 -1.94 -0.19; N 1.25 1.87 -0.26; N 0.74 -0.13 2.41; N -1.12 -2.18 1.58; Si -0.04 1.48 2.59; Si 0.96 2.01 -2.02; N 2.90 -0.09 -0.82; H -1.91 0.45 -2.34; H -2.75 -1.40 -0.17; Si 2.59 -1.69 -0.26; Si -0.19 -3.09 0.37; H -2.31 0.14 2.14; Si 2.93 1.34 0.12; H 1.14 0.82 -2.90; Si 0.01 -1.71 2.87; Si -1.94 2.69 0.83; Si 0.77 3.29 0.64; H 2.92 0.04 -1.82; Si 2.51 -0.29 2.49"}, "cell 3": {"from_its_crystal_eV": -1.65, "film's_bonds_changed": {"broken": {"Si–N": 4, "Si–H": 1}, "made": {"Si–N": 2, "Si–H": 1}}, "neighbours_Å": "N 2.08, N 2.09, N 2.12, N 2.37, N 2.60, Si 2.64, N 2.85", "guest's_Bader_charge_e": 2.27, "cell's_moment_μB": 0, "highest_filled_level": {"over_the_film's_valence_edge_eV": 0.55, "share_on_the_guest": 0.19}, "lowest_empty_level": {"over_the_film's_valence_edge_eV": 3.91, "share_on_the_guest": 0.38}, "atoms_within_3.6_Å_of_the_guest_xyz": "N 2.03 0.47 0.06; N -1.04 -0.71 -1.67; N 0.64 -1.96 0.49; N 0.30 2.08 1.11; N -2.01 1.63 -0.25; Si -1.19 -0.29 2.34; Si 1.71 2.16 -0.12; N 0.37 2.59 -1.14; Si -0.80 2.82 0.05; H 0.41 2.15 2.10; Si -0.72 -2.84 1.03; Si -0.39 -0.24 -3.16; Si 1.92 -2.08 1.65; H 1.49 -2.73 -1.19; Si -2.16 -1.99 -1.60; N -1.33 -2.07 2.41; H 1.69 -1.15 2.79; N -1.94 -2.90 -0.17; H 0.34 2.82 -2.11; Si 3.56 -0.11 0.40; N -2.58 0.81 2.36"}, "cell 4": {"from_its_crystal_eV": -0.42, "film's_bonds_changed": {"broken": {"Si–N": 5, "Si–H": 2, "N–H": 1}, "made": {"Si–Si": 1, "Si–N": 3, "N–H": 1}}, "neighbours_Å": "H 1.87, H 1.88, N 2.16, N 2.16, N 2.36, N 2.56, N 2.63", "cell's_moment_μB": 0, "lowest_empty_level": {"over_the_film's_valence_edge_eV": 3.6, "share_on_the_guest": 0.46}, "atoms_within_3.6_Å_of_the_guest_xyz": "H -1.25 1.19 0.72; H 0.05 -0.72 -1.73; N 2.03 0.63 -0.33; N -0.43 -0.99 1.87; N -0.05 1.92 -1.37; N -2.10 -1.28 -0.67; N 0.62 -2.56 0.03; H -2.01 -0.92 -1.63; H -0.26 1.64 -2.33; H -0.73 2.58 -1.04; Si 1.68 2.19 -1.05; Si 0.69 -2.25 1.80; Si -1.05 -2.76 -0.64; H -0.32 -0.76 -3.31; Si -1.33 -0.43 3.21; N 2.27 -1.71 2.17; H 2.90 -1.59 1.40"}}}, "+1": {"mean_from_its_crystal_eV": {"r²SCAN": 0.28, "r²SCAN+rVV10": 0.07, "PBEsol": 0.44}, "mean_from_the_free_atom_eV": {"r²SCAN": -6.08, "r²SCAN+rVV10": -6.62, "PBEsol": -6.62, "HSE06": -5.8, "DD-PBE0": -5.85}, "r²SCAN_lowest_sites": {"cell 1": {"from_its_crystal_eV": 0.25, "charge_correction_in_that_eV": 0.33, "film's_bonds_changed": {"broken": {"Si–N": 1, "N–H": 1}, "made": {"Si–H": 1}}, "neighbours_Å": "N 2.04, N 2.23, N 2.25, N 2.42, N 2.66, N 2.89, N 2.90", "guest's_Bader_charge_e": 2.04, "cell's_moment_μB": 1.0, "guest's_Hirshfeld_moment_μB": 0.68, "highest_filled_level": {"over_the_film's_valence_edge_eV": 1.93, "share_on_the_guest": 0.6}, "lowest_empty_level": {"over_the_film's_valence_edge_eV": 2.93, "share_on_the_guest": 0.4}, "atoms_within_3.6_Å_of_the_guest_xyz": "N -1.69 0.85 -0.76; N 0.42 1.88 1.14; N 0.24 -2.16 0.57; N -1.02 -0.42 2.15; N 2.20 -1.16 -0.94; Si 0.38 -1.58 2.25; N 1.68 -0.47 2.30; N 0.25 2.33 -1.71; Si 1.22 2.68 -0.27; Si 1.37 -2.66 -0.68; H 2.18 -0.99 -1.95; Si -1.45 2.47 -1.20; Si 1.45 1.24 2.49; N 2.63 1.78 -0.64; Si -2.63 -1.20 1.70; H 0.53 -2.84 -1.87; Si -3.37 0.56 -0.63; Si -1.14 -3.29 0.54; H -1.76 -2.96 -0.74; Si -1.00 2.99 1.65"}, "cell 2": {"charge_correction_in_that_eV": 0.28, "film's_bonds_changed": {"broken": {"N–H": 1}}, "neighbours_Å": "H 1.89, N 2.05, N 2.27, N 2.39, N 2.48, N 2.51, N 2.99", "guest's_Bader_charge_e": 2.12, "cell's_moment_μB": 1.0, "guest's_Hirshfeld_moment_μB": 0.48, "highest_filled_level": {"over_the_film's_valence_edge_eV": 1.5, "share_on_the_guest": 0.4}, "lowest_empty_level": {"over_the_film's_valence_edge_eV": 3.04, "share_on_the_guest": 0.34}, "atoms_within_3.6_Å_of_the_guest_xyz": "H 1.26 -0.13 -1.40; N -1.08 -1.75 -0.06; N 1.42 1.57 0.81; N -1.76 0.52 -1.53; N -0.57 0.35 2.39; N 1.24 -1.82 1.21; H 2.12 1.42 0.05; H -2.50 0.19 -0.90; H 0.22 0.92 2.73; Si -0.38 -2.62 1.25; H 0.81 0.79 -2.73; N -0.10 2.76 -1.13; Si 0.46 3.00 0.45; Si -1.75 2.24 -1.16; Si -1.58 1.80 1.92; H 2.78 -1.03 -1.19; N -2.49 2.06 0.47; Si -1.89 -2.59 -1.33; Si 2.17 -2.75 0.00; H 1.22 -3.17 -1.05"}, "cell 3": {"from_its_crystal_eV": -0.22, "charge_correction_in_that_eV": 0.28, "film's_bonds_changed": {"broken": {"Si–N": 4, "Si–H": 1}, "made": {"Si–N": 2, "Si–H": 1}}, "neighbours_Å": "N 2.05, N 2.06, N 2.07, N 2.32, N 2.61, N 2.83, Si 2.84", "guest's_Bader_charge_e": 2.35, "cell's_moment_μB": 1.0, "guest's_Hirshfeld_moment_μB": 0.26, "lowest_empty_level": {"over_the_film's_valence_edge_eV": 0.99, "share_on_the_guest": 0.24}, "atoms_within_3.6_Å_of_the_guest_xyz": "N 2.00 0.45 0.02; N -1.01 -0.70 -1.66; N 0.60 -1.89 0.60; N 0.25 2.01 1.14; N -2.04 1.61 -0.23; Si 1.70 2.16 -0.14; N 0.33 2.58 -1.11; Si -1.31 -0.31 2.51; Si -0.83 2.81 0.09; H 0.41 2.15 2.13; Si -0.75 -2.83 1.06; Si -0.39 -0.22 -3.16; Si 1.91 -2.06 1.73; H 1.49 -2.70 -1.18; Si -2.16 -1.97 -1.59; N -1.96 -2.84 -0.13; N -1.37 -2.04 2.43; H 1.70 -1.12 2.86; H 0.30 2.83 -2.08; Si 3.54 -0.11 0.40"}, "cell 4": {"from_its_crystal_eV": 0.55, "charge_correction_in_that_eV": 0.31, "film's_bonds_changed": {"broken": {"N–H": 1}}, "neighbours_Å": "H 1.85, N 2.05, N 2.17", "guest's_Bader_charge_e": 1.94, "cell's_moment_μB": 1.0, "guest's_Hirshfeld_moment_μB": 0.73, "highest_filled_level": {"over_the_film's_valence_edge_eV": 1.23, "share_on_the_guest": 0.63}, "lowest_empty_level": {"over_the_film's_valence_edge_eV": 2.98, "share_on_the_guest": 0.6}, "atoms_within_3.6_Å_of_the_guest_xyz": "H -1.25 -1.26 -0.54; N 1.53 -1.28 -0.49; N 0.31 2.06 -0.60; H -1.75 0.03 -2.12; N -2.85 0.65 0.20; N 0.05 -2.40 1.92; H -3.18 -0.25 0.51; Si -1.02 3.08 -0.18; Si 2.89 -1.38 0.62; H -0.94 -2.62 1.83; N 2.84 -0.11 1.75; Si 1.43 -2.48 -1.72; N -1.40 0.33 -3.02; N -1.42 2.74 1.54; Si 1.84 2.70 -1.17; Si 0.12 -0.35 -3.51; N 3.15 1.67 -0.41; H 1.96 2.36 1.87"}}}, "+2": {"mean_from_its_crystal_eV": {"r²SCAN+rVV10": 0.42, "PBEsol": 0.66}, "mean_from_the_free_atom_eV": {"r²SCAN": -5.65, "r²SCAN+rVV10": -6.27, "PBEsol": -6.4, "HSE06": -5.52, "DD-PBE0": -5.58}, "r²SCAN_lowest_sites": {"cell 1": {"charge_correction_in_that_eV": 1.17, "film's_bonds_changed": {"broken": {"Si–N": 1, "N–H": 1}, "made": {"Si–H": 1}}, "neighbours_Å": "N 2.04, N 2.15, N 2.27, N 2.52, N 2.55, N 2.70, N 2.76, N 2.78", "guest's_Bader_charge_e": 2.47, "cell's_moment_μB": 0, "lowest_empty_level": {"over_the_film's_valence_edge_eV": 1.89, "share_on_the_guest": 0.58}, "atoms_within_3.6_Å_of_the_guest_xyz": "N -1.82 0.65 -0.67; N 0.20 1.77 1.21; N -0.04 -2.20 0.55; N 1.96 -1.29 -0.90; N -1.26 -0.52 2.16; N 0.04 2.16 -1.63; N 1.43 -0.58 2.28; N 2.28 1.51 -0.49; Si 0.98 2.63 -0.19; Si 0.11 -1.69 2.25; H 1.99 -1.15 -1.91; Si -1.66 2.31 -1.12; Si 1.23 1.12 2.57; Si 1.12 -2.79 -0.66; H 0.30 -2.98 -1.87; Si -1.25 2.88 1.72"}, "cell 2": {"from_its_crystal_eV": 1.01, "charge_correction_in_that_eV": 1.06, "film's_bonds_changed": {"broken": {"N–H": 2}, "made": {"H–H": 1}}, "neighbours_Å": "N 2.05, N 2.08, N 2.19, N 2.58, N 2.71, N 3.01", "guest's_Bader_charge_e": 2.51, "cell's_moment_μB": 0, "lowest_empty_level": {"over_the_film's_valence_edge_eV": 1.91, "share_on_the_guest": 0.58}, "atoms_within_3.6_Å_of_the_guest_xyz": "N 0.88 0.75 -1.69; N 1.42 -1.51 -0.06; N 0.49 2.09 0.46; N -2.28 -1.00 0.67; N -2.29 0.33 -1.41; N 2.03 0.45 2.18; Si 1.21 2.38 -1.41; Si 0.99 -2.46 -1.49; N -2.46 1.52 1.13; H 2.77 0.43 1.46; N 0.02 -1.60 -2.76; Si 1.39 2.06 2.02; Si 0.59 -0.01 -3.19; H -2.17 0.52 -2.40; Si -2.94 -1.25 -0.96; Si -2.79 1.77 -0.57; Si -0.66 3.46 0.43; N -1.10 -2.11 2.69"}, "cell 3": {"charge_correction_in_that_eV": 1.08, "film's_bonds_changed": {"broken": {"N–H": 1}}, "neighbours_Å": "H 1.84, N 2.08, N 2.24, N 2.32, N 2.33, N 2.41", "guest's_Bader_charge_e": 2.46, "cell's_moment_μB": 0, "lowest_empty_level": {"over_the_film's_valence_edge_eV": 1.7, "share_on_the_guest": 0.58}, "atoms_within_3.6_Å_of_the_guest_xyz": "H 0.27 -1.52 1.01; N 0.85 1.90 -0.17; N -1.51 1.58 0.47; N 1.32 -0.38 -1.87; N 0.91 0.53 2.09; N -0.87 -1.84 -1.28; H 1.58 -0.26 2.02; H -0.59 -2.56 -0.61; H -2.40 1.60 -0.04; Si -0.42 3.03 -0.01; Si 2.54 1.71 -0.22; Si 0.31 -1.66 -2.65; N 3.25 0.08 0.03; Si 1.43 1.16 -2.78; Si -2.06 1.53 2.20; Si -0.10 -0.20 3.37; N -0.31 1.50 -3.09; N -1.78 -0.02 2.95; Si 3.09 -0.67 -1.49"}, "cell 4": {"charge_correction_in_that_eV": 1.01, "film's_bonds_changed": {"broken": {"N–H": 1}}, "neighbours_Å": "H 1.78, N 2.07, N 2.32, N 2.40, N 2.42, N 2.80, N 2.91, N 2.98", "guest's_Bader_charge_e": 2.4, "cell's_moment_μB": 0, "lowest_empty_level": {"over_the_film's_valence_edge_eV": 2.39, "share_on_the_guest": 0.53}, "atoms_within_3.6_Å_of_the_guest_xyz": "H -0.98 0.34 1.45; N -1.76 -0.76 -0.76; N 0.23 2.16 -0.80; N 1.31 1.48 1.37; N 0.33 -2.21 -0.93; N -1.02 -2.24 1.33; H 0.52 2.19 -1.79; N 2.90 -0.01 -0.25; Si 0.48 -2.85 0.70; N 1.88 -1.97 1.20; Si -1.34 -2.26 -1.52; N 0.59 -0.53 -3.02; Si 1.69 2.72 0.06; Si 2.91 0.78 1.33; Si 1.30 -2.07 -2.41; N -2.12 2.71 0.55; Si -3.40 -0.74 -0.30; Si -1.08 3.27 -0.67"}}}, "+3": {"mean_from_its_crystal_eV": {"r²SCAN": 2.93, "r²SCAN+rVV10": 2.61, "PBEsol": 2.75}, "mean_from_the_free_atom_eV": {"r²SCAN": -3.43, "r²SCAN+rVV10": -4.08, "PBEsol": -4.31, "HSE06": -3.62, "DD-PBE0": -3.72}, "r²SCAN_lowest_sites": {"cell 1": {"from_its_crystal_eV": 3.5, "charge_correction_in_that_eV": 2.36, "film's_bonds_changed": {"broken": {"Si–N": 1, "N–H": 1}, "made": {"Si–H": 1}}, "neighbours_Å": "N 2.03, N 2.16, N 2.28, N 2.54, N 2.57, N 2.67, N 2.77, N 2.83", "guest's_Bader_charge_e": 2.48, "cell's_moment_μB": 1.0, "atoms_within_3.6_Å_of_the_guest_xyz": "N -1.81 0.64 -0.65; N 0.22 1.76 1.23; N -0.03 -2.21 0.56; N 1.99 -1.31 -0.88; N -1.26 -0.53 2.17; N 0.06 2.14 -1.60; N 2.29 1.49 -0.45; Si 1.00 2.62 -0.17; N 1.44 -0.63 2.36; Si 0.09 -1.69 2.27; H 2.02 -1.17 -1.89; Si -1.64 2.31 -1.10; Si 1.23 1.10 2.61; Si 1.12 -2.81 -0.65; H 0.31 -3.00 -1.86; Si -1.22 2.88 1.75; Si -3.54 0.38 -0.54"}, "cell 2": {"from_its_crystal_eV": 2.35, "charge_correction_in_that_eV": 1.99, "film's_bonds_changed": {"broken": {"Si–N": 1}, "made": {"Si–N": 1}}, "neighbours_Å": "N 2.09, N 2.37, N 2.46, N 2.52, N 2.58, H 2.63, N 2.75", "guest's_Bader_charge_e": 2.08, "cell's_moment_μB": 1.0, "guest's_Hirshfeld_moment_μB": 0.72, "highest_filled_level": {"over_the_film's_valence_edge_eV": 0.43, "share_on_the_guest": 0.62}, "lowest_empty_level": {"over_the_film's_valence_edge_eV": 2.27, "share_on_the_guest": 0.63}, "atoms_within_3.6_Å_of_the_guest_xyz": "N 0.49 2.03 -0.19; N -2.11 -0.93 -0.52; N -0.75 -1.91 1.36; N 1.75 -1.34 -1.21; N 2.27 0.54 1.12; H 0.65 0.92 -2.38; N -2.27 1.56 -0.12; H 2.33 -0.55 -1.52; Si 1.66 2.22 1.06; H 2.97 0.55 0.36; Si -2.99 0.16 0.60; N -2.31 0.16 2.21; Si -2.22 -2.45 0.36; N 2.09 -2.17 1.48; Si -1.44 -1.19 2.81; N 1.43 0.88 -3.04; Si -0.35 3.45 -0.73; Si 0.59 -2.96 1.86"}, "cell 3": {"from_its_crystal_eV": 2.57, "charge_correction_in_that_eV": 2.14, "film's_bonds_changed": {"broken": {"Si–N": 1}, "made": {"Si–N": 2}}, "neighbours_Å": "N 2.18, N 2.34, N 2.36, N 2.46, N 2.50, N 2.51", "guest's_Bader_charge_e": 2.08, "cell's_moment_μB": 1.0, "guest's_Hirshfeld_moment_μB": 0.7, "highest_filled_level": {"over_the_film's_valence_edge_eV": 0.97, "share_on_the_guest": 0.61}, "lowest_empty_level": {"over_the_film's_valence_edge_eV": 1.97, "share_on_the_guest": 0.48}, "atoms_within_3.6_Å_of_the_guest_xyz": "N 1.90 -0.74 0.78; N -0.40 -1.46 1.78; N 0.46 2.11 0.95; N 1.30 -1.29 -1.64; N -2.21 0.32 1.13; N -1.38 1.94 -0.80; H 0.75 -2.14 -1.76; H -1.70 -0.06 -2.36; Si -1.35 -0.19 2.63; H 0.25 0.49 -2.94; Si 1.37 -1.62 2.10; Si -0.06 2.98 -0.44; Si 2.64 -1.50 -0.52; N -2.30 -2.09 -0.27; Si -1.23 -2.79 1.02; Si -2.46 1.97 0.65; N -0.22 1.00 3.17; Si -1.91 1.41 -2.40; Si 1.37 -0.39 -3.13; Si -3.35 -0.87 0.47; Si 2.06 2.38 1.54; N 1.10 2.89 -1.69"}, "cell 4": {"from_its_crystal_eV": 3.3, "charge_correction_in_that_eV": 2.26, "film's_bonds_changed": {"made": {"Si–N": 1}}, "neighbours_Å": "H 1.95, N 2.18, N 2.21, N 2.24, N 2.29", "guest's_Bader_charge_e": 2.03, "cell's_moment_μB": 1.0, "guest's_Hirshfeld_moment_μB": 0.7, "highest_filled_level": {"over_the_film's_valence_edge_eV": -0.32, "share_on_the_guest": 0.6}, "lowest_empty_level": {"over_the_film's_valence_edge_eV": 1.09, "share_on_the_guest": 0.56}, "atoms_within_3.6_Å_of_the_guest_xyz": "H 0.72 -0.59 -1.71; N 1.21 1.81 0.06; N 0.44 0.52 2.10; N 0.66 -1.91 0.96; N -1.70 -1.28 0.84; H -2.48 -1.23 0.18; H 1.61 -2.21 0.70; Si 0.78 -1.14 2.53; Si 1.91 1.49 1.67; Si -0.81 -2.78 0.63; H -1.03 2.63 1.25; Si 0.09 3.12 0.46; Si 2.18 -1.00 -2.12; N -0.96 -3.09 -1.10; Si 1.46 2.79 -1.56; Si -0.85 1.20 3.23; N 3.28 0.03 -1.35"}}}, "+4": {"mean_from_its_crystal_eV": {"r²SCAN": 4.33, "r²SCAN+rVV10": 3.95, "PBEsol": 3.85}, "mean_from_the_free_atom_eV": {"r²SCAN": -2.04, "r²SCAN+rVV10": -2.74, "PBEsol": -3.21, "HSE06": -2.48, "DD-PBE0": -2.61}, "r²SCAN_lowest_sites": {"cell 1": {"from_its_crystal_eV": 4.84, "charge_correction_in_that_eV": 3.88, "film's_bonds_changed": {"broken": {"N–H": 1}, "made": {"N–H": 1}}, "neighbours_Å": "N 2.05, N 2.12, N 2.16, N 2.26, N 2.33, N 2.38, N 2.97", "guest's_Bader_charge_e": 2.43, "cell's_moment_μB": 0, "lowest_empty_level": {"over_the_film's_valence_edge_eV": 0.88, "share_on_the_guest": 0.52}, "atoms_within_3.6_Å_of_the_guest_xyz": "N 0.88 1.51 -1.07; N -2.09 0.08 -0.35; N 1.31 -0.90 1.46; N -0.23 1.93 1.16; N 1.62 -1.04 -1.31; N -0.79 -1.90 -1.19; H 0.74 -1.74 1.65; H 2.28 1.52 0.35; Si 1.72 0.53 -2.22; H -1.11 -2.59 -0.51; Si 2.52 -1.37 0.23; Si -2.07 -0.90 -1.84; N -1.75 -0.36 2.37; Si 0.13 2.95 -0.38; Si -1.76 1.48 2.11; Si -2.83 -0.96 1.03; Si -2.56 1.80 -0.51; Si 0.62 -2.34 -2.08; Si 1.10 2.34 2.26; N -1.47 0.01 -3.11; N -1.49 3.04 -0.92; N 2.73 1.97 1.16; Si 1.51 -0.35 3.23"}, "cell 2": {"from_its_crystal_eV": 4.1, "charge_correction_in_that_eV": 3.53, "film's_bonds_changed": {"broken": {"Si–N": 2}, "made": {"Si–N": 3}}, "neighbours_Å": "N 2.08, N 2.21, N 2.29, N 2.34, N 2.36, N 2.60", "guest's_Bader_charge_e": 2.53, "cell's_moment_μB": 0, "lowest_empty_level": {"over_the_film's_valence_edge_eV": 0.58, "share_on_the_guest": 0.61}, "atoms_within_3.6_Å_of_the_guest_xyz": "N 0.87 1.80 -0.53; N -1.81 1.14 -0.52; N -1.58 -1.38 -0.91; N -1.62 -0.13 1.69; N -0.07 -2.16 0.95; N 2.47 0.23 0.77; Si -2.71 -0.45 0.26; H 2.85 0.02 -0.16; Si -0.85 -1.52 2.42; Si 2.14 2.00 0.63; H 1.20 0.66 -2.79; Si -1.23 -2.95 -0.18; Si -2.03 1.49 -2.27; Si 0.11 3.22 -1.19; N 2.41 -1.72 -1.79; Si -2.17 2.68 0.34; H 1.64 2.37 1.96; N 0.20 -0.69 3.47; N -1.68 0.07 -3.14"}, "cell 3": {"from_its_crystal_eV": 3.57, "charge_correction_in_that_eV": 3.73, "film's_bonds_changed": {"broken": {"Si–N": 2}, "made": {"Si–N": 2}}, "neighbours_Å": "N 2.08, N 2.10, N 2.28, N 2.36, N 2.52, N 2.57", "guest's_Bader_charge_e": 2.49, "cell's_moment_μB": 0, "lowest_empty_level": {"over_the_film's_valence_edge_eV": 0.94, "share_on_the_guest": 0.54}, "atoms_within_3.6_Å_of_the_guest_xyz": "N 0.58 1.89 0.64; N 1.81 -0.74 0.76; N -0.46 -1.42 1.72; N 1.19 -1.20 -1.65; N -2.25 0.34 1.08; N -1.43 1.96 -0.85; H 0.66 -2.05 -1.80; H -1.70 -0.03 -2.37; Si 1.31 -1.62 2.10; Si -1.44 -0.16 2.59; Si -0.06 2.96 -0.53; Si 2.58 -1.47 -0.56; H 0.20 0.54 -3.01; N -2.34 -2.08 -0.30; N -0.27 1.04 3.05; Si -1.30 -2.80 0.98; Si -2.49 2.00 0.60; Si 2.02 2.36 1.42; Si -1.96 1.45 -2.44; Si 1.32 -0.34 -3.18; Si -3.41 -0.86 0.43"}, "cell 4": {"from_its_crystal_eV": 4.79, "charge_correction_in_that_eV": 3.76, "film's_bonds_changed": {"broken": {"Si–N": 1}, "made": {"Si–N": 1}}, "neighbours_Å": "N 2.03, N 2.27, N 2.35, N 2.38, N 2.39, N 2.83, N 2.93, N 2.96", "guest's_Bader_charge_e": 2.54, "cell's_moment_μB": 0, "lowest_empty_level": {"over_the_film's_valence_edge_eV": 0.63, "share_on_the_guest": 0.65}, "atoms_within_3.6_Å_of_the_guest_xyz": "N 0.68 0.91 1.68; N -2.03 -0.73 -0.71; N 0.25 2.26 -0.59; N 2.36 0.01 -0.25; N 0.06 -2.23 -0.85; H -2.15 -0.10 -1.53; H 0.42 2.25 -1.62; N 1.58 -1.99 1.26; Si 2.38 0.70 1.43; N -1.36 -2.19 1.39; N 0.28 -0.57 -2.89; Si 0.16 -2.85 0.80; Si -1.60 -2.36 -1.43; Si 1.02 -2.14 -2.36; Si 2.89 -1.75 -0.01; N -2.32 2.49 0.64; Si -1.25 3.20 -0.49; Si 1.80 3.03 -0.09"}}}}, "doubts": ["Some of these results are doubtful; see the notes after them."], "notes_on_the_results": {"doubts": ["No lower charge than the stablest was tried.", "At charge 0 in cell 4, the film ends 3.79 eV lower in r²SCAN once the guest is taken out again, and that gain isn't counted.", "At charge +1 in cell 4, the guest binds to or undoes a flaw of the cell's own (N with 2 bonds), which may hold some of the charge, and may be rarer in a real film.", "At charge +1 in cell 4, a site that was lower only by the film's own settling was passed over.", "At charge +3 in cell 1, in r²SCAN, r²SCAN+rVV10, PBEsol, HSE06 and DD-PBE0, a hole lies in the film, or in a new bond between its anions.", "At charge +3 in cell 4, the guest binds to or undoes a flaw of the cell's own (N with 2 bonds), which may hold some of the charge, and may be rarer in a real film.", "At charge +3, the cells' sites rank quite differently in HSE06 and DD-PBE0 than in r²SCAN, so the mean there is probably too high, and its levels unsure."]}, "run_times": ["the guest's starting places, by geometry alone, 4 runs: 12 to 43 s each on 4 vCPUs (AMD EPYC 9755, Intel Xeon).", "relaxations with a learned potential, and not DFT, 40 runs (133 atoms): 4 to 42 s each on one shared H100.", "relaxations at each charge, in r²SCAN at the searches' cutoff, in our DFT code, 4 runs (133 atoms): 173 to 182 s each on one H100.", "relaxations at each charge, in r²SCAN at the searches' cutoff, in our DFT code, 8 runs (133 atoms): 181 to 820 s each on 4 vCPUs (AMD EPYC, AMD EPYC 9755).", "relaxations of the film with the guest taken out, in r²SCAN at the searches' cutoff, in our DFT code, 10 runs (132 atoms): 133 to 919 s each on 4 vCPUs (AMD EPYC, AMD EPYC 9755).", "single points in r²SCAN, with the search for lower states, in our DFT code, 10 runs (132 atoms): 39 to 438 s each on 8 vCPUs (AMD EPYC, AMD EPYC 9755).", "single points in r²SCAN, then r²SCAN+rVV10, then PBEsol, with the search for lower states, in our DFT code, 24 runs (132 to 133 atoms): 40 to 257 s each on 8 vCPUs (AMD EPYC, AMD EPYC 9755).", "single points in HSE06, then DD-PBE0, with the search for lower states, in our DFT code, 4 runs (132 atoms): 13 to 18 s each on one H200.", "single points in HSE06, then DD-PBE0, with the search for lower states, in our DFT code, 20 runs (133 atoms): 15 to 40 s each on one H100.", "the free atom in r²SCAN, in our DFT code (1 atoms): 132 s on 8 vCPUs (AMD EPYC).", "the free atom in r²SCAN+rVV10, in our DFT code (1 atoms): 177 s on 8 vCPUs (AMD EPYC).", "the free atom in PBEsol, in our DFT code (1 atoms): 54 s on 8 vCPUs (AMD EPYC).", "the free atom in HSE06, in our DFT code (1 atoms): 108 s on 8 vCPUs (AMD EPYC).", "the free atom in DD-PBE0, in our DFT code (1 atoms): 187 s on 8 vCPUs (AMD EPYC 9755).", "the guest's own crystal, relaxed in r²SCAN, in our DFT code (2 atoms): 23 s on 8 vCPUs (AMD EPYC).", "the guest's own crystal, relaxed in r²SCAN+rVV10, in our DFT code (2 atoms): 26 s on 8 vCPUs (AMD EPYC).", "the guest's own crystal, relaxed in PBEsol, in our DFT code (2 atoms): 13 s on 8 vCPUs (AMD EPYC)."]}